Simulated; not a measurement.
{"formula": "SrNi3Pd4O12", "space_group": "Im-3", "property": "band gap", "method": {"name": "HSE06, without phonons or spin–orbit coupling", "program": "dft", "known_error": "In our tests on 44 magnetic insulators of 3d metals, HSE06 missed the measured gap, mostly an edge of absorption, by 0.7 eV on average, and was usually too wide."}, "notes": ["The least direct gap is taken within one spin.", "HSE06's band edges were sought on its k-mesh, at points where the ground state's bands lie at or near their edges, and where its own levels pointed to a narrower gap. So a place that symmetry doesn't fix is usually taken from those bands, and is only rough.", "HSE06 can hold up moments and open a false gap in a compound that is really a metal, as many with one d electron or a mixed valence are.", "Coordinates of k are in the reciprocal axes of the conventional cell.", "The remaining notes are on the crystal's structure and ground state.", "r²SCAN+U can choose the wrong magnetic order, or give one to a crystal that really has none."], "caution": "Some of these results are doubtful; see the notes after them.", "structure": {"cell": {"a": 7.52}, "sites": [["Sr", "2a", 0, 0, 0], ["Ni", "6b", 0, 0.5, 0.5], ["Pd", "8c", 0.25, 0.25, 0.25], ["O", "24g", 0, 0.1783, 0.3123]], "relaxed_in": "r²SCAN+U (U = 2.4 eV on Ni)", "starting_structure": "a calculated one from the Open Quantum Materials Database"}, "values": {"band_gap_eV": 0.39, "gap_type": "indirect", "valence_top_at": "near k = (0.5, 0.4, 0.4)", "conduction_bottom_at": "Γ", "least_direct_gap_eV": 0.73, "least_direct_gap_at": "near k = (0.44, 0, 0)", "sizes_of_the_largest_moments_within_atomic_spheres_μB": {"Ni": 1.64}}, "ground_state": {"method": "r²SCAN+U", "program": "dft", "energy_above_hull_meV_per_atom": 96, "band_gap_eV": 0.0, "magnetic_order": "ferromagnetic", "kind_of_order_is_decided_in_this_method": false}, "notes_on_the_results": {"notes": ["Those differ slightly, which adds to the error of any difference between the runs, and can by itself fail a check.", "Both edges belong to the majority spin.", "HSE06's state is the lower of two that were found with the d or f orbitals filled differently, by 70 meV per atom.", "The remaining notes are on the crystal's structure and ground state.", "The magnetic order is undecided, since the lowest states are too close to rank with confidence.", "The crystal comes out as a metal with its U, which suits insulators: a U favours moments, and an order of charges or orbitals that would open a gap can be missed."]}, "run_times": {"this_property": ["HSE06 single point with band energies, 4 runs (20 atoms, 4×4×4 k-mesh, spin-polarised): from 64 s (bands at 2 k-points) to 1.7 min (bands at 19 k-points) on 16 vCPUs (AMD EPYC), summing to 5.5 min.", "PBEsol+U single point, 2 runs (20 atoms, 3×3×3 k-mesh, spin-polarised): 8 to 10 s each on 4 vCPUs (AMD EPYC).", "PBEsol+U search for the lowest filling of the orbitals (20 atoms, 3×3×3 k-mesh, spin-polarised, light settings): 2.5 min on 4 vCPUs (AMD EPYC).", "PBEsol+U single point, 2 runs (20 atoms, 3×3×3 k-mesh, spin-polarised): 2.4 to 2.5 min each on 4 vCPUs (AMD EPYC).", "Together these used 2.0 vCPU-hours."]}}